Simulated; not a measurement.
{"formula": "CaH2", "space_group": "Pnma", "property": "point defect", "of": {"defect": "Mg on Ca's site"}, "method": {"name": "r²SCAN supercell at one k-point, searched from several starting structures in PBEsol, corrected for its size, and set against HSE06's band edges", "program": "VASP 6.6.1, with our DFT code for the band edges and the permittivity, and pydefect 0.10.1 for the correction"}, "notes": ["Charges from +2 to −2 were calculated, in a supercell of 72 atoms whose images lie 9.6 Å apart. There, at one mean-value k-point, away from Γ, VASP relaxed 17 defect structures with PBEsol, and then, with r²SCAN, the best at each charge that the defect held. A relaxation stops, often at its first step in the second functional, once it is predicted to gain under 4 meV more in the first or 8 meV in the second, and that gain is counted. One that runs out of steps may have up to 50 meV left. The size correction (after Kumagai and Oba) uses a static permittivity of 10.5 to 11.1 by axis.", "An electron that might trap itself beside it wasn't sought. This Mg has no valence electron left to give once the defect's charge is 0, so at +2 the further holes are on the host's atoms. Only the nearest neighbours are listed, so longer bonds may be left out. HSE06 often makes so wide a gap too narrow, by a few tenths of an eV or, in the widest, by over 2 eV, so levels may lie further from one edge or both than is given, and one just inside the true gap may be missed. The edges' error also passes into the formation energies of charged states, and of those with a shallow or localised carrier.", "The remaining notes are on the crystal's structure and ground state.", "The gap in r²SCAN is typically 20 to 30% too narrow, by our tests."], "caution": "The crystal's structure or ground state is in some doubt; see the notes after the results.", "structure": {"cell": {"a": 5.888, "b": 3.555, "c": 6.759}, "sites": [["Ca", "4c", 0.2392, 0.25, 0.1111], ["H", "4c", 0.3557, 0.25, 0.4278], ["H", "4c", 0.4737, 0.25, 0.8238]], "relaxed_in": "r²SCAN", "starting_structure": "a measured one from the Crystallography Open Database"}, "values": {"host_band_gap_eV": 4.05, "stable_charges": [2, 0], "transition_levels": [{"charges": "+2/0", "above_valence_band_eV": 1.05, "below_conduction_band_eV": 3.01}], "formation_energy_with_fermi_level_at_valence_band_top_eV": {"+2": -1.1, "0": 0.99}, "formation_energy_with_fermi_level_in_mid_gap_eV": 0.99, "growth_for_these_energies": {"favours_the_defect": "most", "chemical_potentials_from_elements_at_0_K_eV": {"Mg": 0.0, "Ca": -0.6}, "in_equilibrium_with": ["H₂ gas at 1000 K and 1 bar", "elemental Mg"]}}, "ground_state": {"method": "r²SCAN", "program": "our DFT code", "energy_above_hull_meV_per_atom": 0, "magnetic_order": "none"}, "notes_on_the_results": {"notes": ["Aligned by the mean electrostatic potential, HSE06's valence-band top lies 0.34 eV below r²SCAN's, and its conduction-band bottom 0.21 eV above r²SCAN's, whose gap is 3.50 eV with the supercell's settings. Unless it is said below, a deep level stays put while those edges move, so its depth changes by that edge's shift.", "The level (+2/0) takes more than one electron at once (negative U), and there the charge +1 lies 0.46 eV higher with its hole self-trapped (and its self-interaction taken out).", "At a charge of 0, it has 7 H at 1.98 to 2.54 Å, where Ca had 9 H at 2.24 to 2.61 Å (of which 2 H are now 2.94 Å away). At a charge of +2, it has 7 H at 1.92 to 2.30 Å, where Ca had 9 H at 2.24 to 2.61 Å (of which 2 H are now 2.98 to 3.31 Å away), and lies 0.7 Å off the site, and one H atom has moved 1.5 Å off its site, and two H have formed a bond of 0.79 Å.", "The following capture's numbers are only for information, and aren't settled, since one of its two states is never stable. At a charge of +1 the defect can capture an electron from the conduction-band bottom, which frees 3.47 eV. The atoms then move, by 2.7 amu^½ Å in mass-weighted distance, and give 2.45 eV to phonons, so the emission peaks at 1.02 eV. Of that relaxation, 0.28 eV is the correction for the cell's size, mostly for the ions' polarisation beyond it. The motion and its forces are only those within the cell. By the forces that set off that motion, the phonons' mean energy is 71 meV, and so the Huang–Rhys factor is 35. That makes the band 0.98 eV wide at half its height in the cold, and 1.05 eV at 300 K. The two states' parabolas cross 0.11 eV up, which is the classical barrier to capture without light. Any error in HSE06's gap passes into these energies. This capture is at the level (+1/0), 0.58 eV above the valence-band top and 3.47 eV below the conduction-band bottom. That isn't among the levels above, since the state at a charge of +1 misses being stable by 0.46 eV where it comes nearest. In that state the hole traps itself. Two H that were 2.66 Å apart move by 0.5 and 1.2 Å, and close to 1.01 Å, which is still well above the bond of H₂. The unpaired electron lies in and around the two sites that they came from, and the two H have 31% of the part of its orbital that lies within spheres about the atoms.", "At a charge of +1 the hole is trapped on the sites of two H that were 2.66 Å apart and have closed to 1.01 Å, and its level is taken to move with the valence-band top. The orbital beside those two H is unlike the valence band's, so a better functional would move the two differently, and the energy is less certain than usual. Zero-point motion, which is large for H, is left out.", "With the Fermi level at the valence-band top, the formation energy is 0.41 eV at a charge of +1. By these runs that charge is never stable.", "H₂ is taken as no richer than at 1000 K and 1 bar, and all else is at 0 K. With the Fermi level less than 0.55 eV above the valence-band top its energy is below zero, so it would form until it had pushed the Fermi level back.", "The remaining notes are on the crystal's structure and ground state.", "Only estimates put some other structures of this formula higher, so one may still be lower. They rest partly on a stored DFT result in VASP's r²SCAN, shifted by a fit to the scale of our DFT code's r²SCAN, and partly on a structure that a learned potential relaxed, and DFT didn't."], "on_the_method": {"known_error": "This sort of defect wasn't checked systematically, but donors' levels deeper than 0.1 eV were 0.4 eV from measured ones on average, and anion vacancies' 0.6 eV; formation energies were 0.5 eV off for Schottky and Frenkel pairs, nearly all in halides, and a like calculation of neutral oxygen vacancies was 0.8 eV off."}}, "run_times": {"this_property": ["Our DFT code, r²SCAN single point (12 atoms, 60 k-points): 5 s on 4 vCPUs (AMD EPYC).", "Our DFT code, HSE06 single point with band energies (12 atoms, 54 k-points, bands at 5 k-points): 27 s on 16 vCPUs (AMD EPYC).", "Our DFT code, r²SCAN single point with band energies (12 atoms, 160 k-points, bands at 4 k-points): 8 s on 4 vCPUs (AMD EPYC).", "Our DFT code, r²SCAN DFPT Γ-point phonons, permittivity and Born charges with their ground state (12 atoms, 60 k-points, further k-points of its own for the field's response): 12 s on 16 vCPUs (AMD EPYC).", "pydefect, finite-size charge corrections, 36 runs: 2 to 7 s each on 4 vCPUs, summing to 1.8 min.", "Its runs, timed or not, include those on the perfect crystal, and any on an element, but not those behind its hull of competing phases."]}}